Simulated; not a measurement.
{"formula": "Zr3IrGa3", "space_group": "Cmcm", "property": "optical response and colour of a metal", "method": {"name": "r²SCAN", "program": "dft", "known_error": "In our tests on 21 metals, its reflectance near 633 nm missed the measured one by 4 percentage points in the median, but by 19 to 28 in copper, TiN and AuAl₂, and in an earlier test by 38 in VN."}, "notes": ["The spectrum is that of independent particles, without local fields or spin–orbit coupling. The free electrons' damping isn't calculated, but taken as 0.1 eV. The transitions between bands are smeared by 0.1 eV, and their lifetimes, which would smooth peaks and dips, are left out.", "A reflectance is a flat surface's at normal incidence, and the colour is that of its mirror reflection in daylight. They and ε are means over polarisations. The film is free-standing and has that mean ε, and the sunlight is AM1.5G. The sphere is far smaller than the wavelength, and a value for a range is a mean over photon energy.", "The lowest plasmon is taken as the first energy at which ε₁ rises through zero with an ε₂ under 2, or under 5 if that zero is sharp. The strongest peak of energy loss can lie far higher. Over 8 eV ε₁ often grazes zero, so the plasmon can be many eV wide, and another zero could have counted. Its energy hasn't been tested against measurement."], "structure": {"cell": {"a": 3.767, "b": 10.172, "c": 13.24}, "sites": [["Zr", "4c", 0, 0.0074, 0.25], ["Zr", "8f", 0, 0.3092, 0.0969], ["Ir", "4a", 0, 0, 0], ["Ga", "4c", 0, 0.7385, 0.25], ["Ga", "8f", 0, 0.4097, 0.6028]], "relaxed_in": "r²SCAN", "starting_structure": "a calculated one from the Alexandria database"}, "values": {"unscreened_plasma_energy_of_free_electrons_eV": 3.45, "least_unscreened_plasma_energy_over_polarisations_eV": 2.87, "polarisation_of_plasmon_and_onset": "along a", "lowest_plasmon_eV": 16.8, "interband_onset_eV": null, "reflectance_percent": {"450 nm": 43, "550 nm": 51, "633 nm": 54, "650 nm": 55}, "permittivity_at_633_nm": {"ε1": -2.2, "ε2": 18}, "interband_ε2": {"0.5 eV": 72, "0.75 eV": 45, "1 eV": 32, "1.25 eV": 28, "1.5 eV": 24, "2 eV": 17, "3 eV": 12, "5 eV": 8.8}, "plasmonic_quality_−ε1/ε2_at_633_nm": 0.12, "colour_CIELAB": {"L*": 76, "a*": 0, "b*": 7, "C*": 7}, "sunlight_absorbed_by_an_opaque_piece_percent": 44, "daylight_through_a_10_nm_film_percent": 29, "width_of_hyperbolic_range_eV": 0.0, "absorption_of_a_small_sphere_in_water_um2_per_um3": {"400 to 700 nm": 17, "700 to 1350 nm": 5.6}, "mean_interband_ε2_from_800_to_2500_nm": 38}, "ground_state": {"method": "r²SCAN", "program": "dft", "energy_above_hull_meV_per_atom": 68, "magnetic_order": "none"}, "notes_on_the_results": {"notes": ["The free electrons' plasma energy is 3.45 eV (4.2 along a, 3.1 along b and 2.9 along c). The plasmon is given for light polarised along a, where the crystal conducts best. That polarisation's ε₁ first rises through zero at 2.96 eV, but with an ε₂ of 9.6 that is too damped to count as a plasmon. The lowest zero that is sharp, or has little loss, is the plasmon at 16.80 eV.", "Up to 8 eV, the mean ε₂ of the transitions between bands has a local peak of 11 at 6.3 eV. For light polarised along a, the ε₂ of the transitions between bands is already over 1 at 0.3 eV, the lowest energy that is looked at, so no onset is given. A clear window, in which it stays under 1 just above the plasmon, is looked for only where the plasmon lies under 5 eV.", "At 633 nm, by axis, ε is −7.4 + 21i along a, −0.26 + 15i along b and 1.0 + 19i along c. Depending on the polarisation, it reflects 62% along a, 49% along b and 52% along c, a contrast of 13 points.", "The absorption of a small sphere of it in water has no strong, clear peak between 0.5 and 5 eV, but rises to 49 μm² per μm³ by 5 eV. The sphere's plasmon needs ε₁ near −3.5 and a small ε₂.", "From 1.62 eV to 2.96 eV, ε₁ is negative for one polarisation and positive for another, and that is the widest of several such stretches. But to count as hyperbolic it has to be larger in size than ε₂ in both, and no such range is 0.05 eV wide. Within that stretch it comes nearest at 2.56 eV, where ε is −2.5 + 11i along a, 2.5 + 11i along b and 0.86 + 14i along c."]}, "run_times": {"this_property": ["r²SCAN single point with independent-particle optics (14 atoms, 288 k-points, 144-point k-mesh for the optics, 209 bands, k·p interpolation between the k-points): 2.7 min on 4 vCPUs (AMD EPYC)."]}}